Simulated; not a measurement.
{"formula": "In8Te12S3", "space_group": "C2/c", "property": "large polarons", "method": {"name": "r²SCAN+rVV10, by Fröhlich's model and Feynman's solution of it, from the band masses, the Born charges and the vibrations at Γ, with the response to a field in r²SCAN", "program": "dft", "known_error": "In our tests on six simple semiconductors and halides, the electrons' coupling lay within 20% of the value that follows from measurements in five (listed by Devreese, arXiv:cond-mat/0004497) and was half of it in CuCl (whose measured phonon we took from memory), and holes, edges of d or f bands and compounds of Pb, Bi or Po weren't tested."}, "notes": ["The values leave out spin–orbit coupling.", "The remaining notes are on the crystal's structure and ground state.", "The gap in r²SCAN+rVV10 is typically 20 to 30% too narrow, by our tests."], "caution": "Some of these results are doubtful; see the notes after them.", "values": {"electron_frohlich_coupling": null, "electron_polaron_binding_meV": null, "electron_polaron_mass_m_e": null, "hole_frohlich_coupling": null, "hole_polaron_binding_meV": null, "hole_polaron_mass_m_e": null, "mean_longitudinal_polar_phonon_meV": null}, "structure": {"cell": {"a": 14.423, "b": 14.45, "c": 14.266, "beta": 91.04}, "sites": [["In", "8f", 0.099, 0.1409, 0.3449], ["In", "8f", 0.1352, 0.4075, 0.4133], ["In", "8f", 0.1405, 0.3799, 0.1063], ["In", "8f", 0.1703, 0.0995, 0.0945], ["Te", "8f", 0.0007, 0.1009, 0.9883], ["Te", "8f", 0.0043, 0.3427, 0.9742], ["Te", "8f", 0.1008, 0.4885, 0.7489], ["Te", "8f", 0.1493, 0.0163, 0.7478], ["Te", "8f", 0.2263, 0.2489, 0.8471], ["Te", "8f", 0.2433, 0.2474, 0.6034], ["S", "4e", 0, 0.2477, 0.25], ["S", "8f", 0.2402, 0.4987, 0.0172]], "relaxed_in": "r²SCAN+rVV10", "starting_structure": "a calculated one from the Open Quantum Materials Database"}, "ground_state": {"method": "r²SCAN+rVV10", "program": "dft", "energy_above_hull_meV_per_atom": 0, "magnetic_order": "none"}, "notes_on_the_results": {"notes": ["A vibration at Γ is too near zero to tell whether the crystal would distort. It lies at 10i cm⁻¹, and its kinetic energy is 80% Te and 19% In. The model can't be solved with that vibration. ε∞, which doesn't depend on the vibrations, is 11.08."]}, "run_times": {"this_property": ["r²SCAN+rVV10 finite-difference Γ-point phonons with their ground state (46 atoms, 18 k-points): 32 min on 16 vCPUs (AMD EPYC).", "r²SCAN DFPT permittivity and Born charges with their ground state (46 atoms, 18 k-points, 144-point k-mesh for the field's response in a reduced basis): 34 min on 32 vCPUs (AMD EPYC).", "r²SCAN+rVV10 single point with band energies, 2 runs (46 atoms, 8 k-points): 4.4 min (bands at 196 k-points) and 7.9 min (bands at 392 k-points) on 16 vCPUs (AMD EPYC).", "r²SCAN+rVV10 single point with band energies, 4 runs (46 atoms, 8 k-points): from 58 s (bands at 7 k-points) to 2.8 min (bands at 20 k-points) on 4 vCPUs, summing to 6.5 min.", "Together these used 31 vCPU-hours."]}}